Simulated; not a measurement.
{"formula": "K6V3Cl14", "space_group": "P3", "property": "band gap", "method": {"name": "HSE06, without phonons or spin–orbit coupling", "program": "dft", "known_error": "In our tests on 44 magnetic insulators of 3d metals, HSE06 missed the measured gap, mostly an edge of absorption, by 0.7 eV on average, and was usually too wide."}, "notes": ["The least direct gap is taken within one spin.", "HSE06 can hold up moments and open a false gap in a compound that is really a metal, as many with one d electron or a mixed valence are.", "The remaining notes are on the crystal's structure and ground state.", "r²SCAN+U+rVV10 can choose the wrong magnetic order, or give one to a crystal that really has none."], "caution": "The crystal's structure or ground state is in some doubt; see the notes after the results.", "values": {"band_gap_eV": 1.16, "gap_type": "indirect", "valence_top_at": "L", "conduction_bottom_at": "Γ", "least_direct_gap_eV": 1.2, "least_direct_gap_at": "Γ", "sizes_of_the_largest_moments_within_atomic_spheres_μB": {"V": 2.55}}, "structure": {"cell": {"a": 11.043, "c": 6.01}, "sites": [["K", "3d", 0.0159, 0.4589, 0], ["K", "3d", 0.3172, 0.2107, 0.4621], ["V", "1a", 0, 0, 0.0393], ["V", "1b", "1/3", "2/3", 0.5654], ["V", "1c", "2/3", "1/3", 0.7215], ["Cl", "1a", 0, 0, 0.6676], ["Cl", "1b", "1/3", "2/3", 0.1914], ["Cl", "3d", 0.0814, 0.217, 0.1713], ["Cl", "3d", 0.1991, 0.7512, 0.689], ["Cl", "3d", 0.4419, 0.2532, 0.9464], ["Cl", "3d", 0.5208, 0.1093, 0.4965]], "relaxed_in": "r²SCAN+U+rVV10 (U = 1 eV on V)", "starting_structure": "a calculated one from the Alexandria database"}, "ground_state": {"method": "r²SCAN+U+rVV10", "program": "dft", "energy_above_hull_meV_per_atom": 73, "band_gap_eV": 0.16, "magnetic_order": "ferromagnetic", "kind_of_order_is_decided_in_this_method": false}, "notes_on_the_results": {"notes": ["Both edges belong to the majority spin.", "The remaining notes are on the crystal's structure and ground state.", "The magnetic order is undecided, since the lowest states are too close to rank with confidence."]}, "run_times": {"this_property": ["HSE06 single point with band energies, 2 runs (23 atoms, 16 k-points, spin-polarised): 2.7 min (bands at 4 k-points) and 3.5 min (bands at 2 k-points) on 16 vCPUs (Intel Xeon)."]}}